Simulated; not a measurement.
{"material": "Ir(111) on Nb₂O₅(111) (B-type pentoxide structure)", "family": "metal films on oxides and halides", "design": {"metal": "Ir(111)", "substrate": "Nb2O5(111)"}, "interface": "Ir(111) on Nb₂O₅(111) (B-type pentoxide structure)", "metal_structure": "fcc", "model": "A clean film on a clean face, at 0 K. It is strained to a common cell with at least six of its atoms to a layer, and never to a smaller one or a multiple of that, even where the two lattices match, so it usually meets the face at many different sites. The work of adhesion is the work to part them, or twice the metal's surface energy if that is less. The contact angle follows from it by the Young–Dupré equation.", "method": "r²SCAN+rVV10 with PAW at 450 eV, in the DFT code. The learned potential PET-MAD searched for the face's reconstruction and the film's placing, and DFT relaxed the lowest that it found, with the ceramic's lower half held and the film's outer layers rigid. There is no dipole correction. Each material's crystal and surface energy, and an insulator's band edges, were calculated once beforehand, and aren't among this design's timed runs.", "check_against_measurements": {"summary": "The work of adhesion was compared with published wetting, mostly read at second hand (Harding 1970, Ogino 1973, Li 1992, Gladkikh 2015, and others). Nearly all is of liquid drops, whose works were divided by 0.78, the median ratio of the liquids' measured tensions to the calculated surface energies. On 46 pairs, changes were 0.73 J/m² off, against 0.84 for predicting none, but changes of substrate alone were no better than predicting none, and Fe, Co and Ni on silica came out about 1 J/m² too low. So the least change is supported only for a change of metal. A single contact angle, fitted to all pairs, does better, at 0.60. Pairs that reacted in the laboratory were left out, though some are allowed here, such as Ti on MgO. The angle was not scored, and the height and the barrier are unchecked. Three pairs that were found later, on Y₂O₃ and BaTiO₃, were missed by 0.4 to 0.6 J/m², and leave those figures nearly as they are. Only 16 of the listed crystals were compared, so the rest are unchecked, as are films of Sb, Bi and compounds.", "properties": {"work of adhesion": {"bar": "missed, with an error in a change of 0.73 J/m² where at most 0.45 was allowed, and 73% of signs right where 80% were needed", "least_change_taken_as_resolved": "0.8 J/m²"}}, "failed": {"a work of adhesion's change between two substrates": "an error in a change of 0.68 J/m², against a bar of 0.45 and 0.60 for predicting no change"}}, "warnings": ["A barrier below about 1 eV may be no barrier at all, since r²SCAN's Fermi level stops near its own conduction edge, which lies up to 0.8 eV below HSE06's.", "There is no Hubbard U, and no spin unless the metal is a magnet, so electrons that pass to the oxide's cations are poorly described."], "work_of_adhesion_J_per_m2": 1.29, "work_to_part_J_per_m2": 1.29, "work_to_part_before_sides_relax_J_per_m2": 2.28, "work_to_part_by_PET_MAD_J_per_m2": 0.87, "given_back_as_sides_relax_J_per_m2": {"film": 0.08, "ceramic": 0.91}, "contact_angle_degrees": 124, "metal_surface_energy_J_per_m2": 2.91, "ceramic_surface_energy_mean_of_both_faces_J_per_m2": 0.99, "first_layer_above_highest_ceramic_atom_angstrom": 1.93, "first_layer_to_nearest_ceramic_atom": {"Ir–O": {"least_angstrom": 1.95, "mean_angstrom": 2.61, "film_atoms": 8, "film_atoms_near_the_least": 3, "near_means_within_angstrom": 0.35}, "Ir–Nb": {"least_angstrom": 2.72, "mean_angstrom": 3.28, "film_atoms": 8, "film_atoms_near_the_least": 2, "near_means_within_angstrom": 0.35}}, "in_the_top_angstrom_of_a_cell_of_the_bare_face": "5 O and 2 Nb", "area_angstrom2": 50.4, "film_principal_strains": [0.056, -0.0632], "angle_as_laid_between_film_shortest_in_plane_bond_and_face_shortest_repeat_degrees": 20.1, "k_mesh": [4, 4, 1], "electron_barrier_with_HSE06_edges_eV": 0.87, "ceramic_HSE06_gap_on_its_mesh_eV": 4.18, "barrier_range_over_the_middle_atoms_eV": 0.34, "barrier_definition": "The bulk's HSE06 conduction edge, lined up on the electrostatic potential at the slab's middle atoms, less the slab's r²SCAN+rVV10 Fermi level. The range is the span of those atoms' line-ups. That span is between single sites of a thin, relaxed slab, and isn't the mean's error. In 173 test designs the innermost atoms alone moved the mean by at most about 0.25 eV.", "bulk_HSE06_and_r2SCAN_edges_seconds_on_16_CPUs": 34, "crystals": ["Nb₂O₅ is indexed in C2/c, with a = 12.775 Å, b = 4.868 Å, c = 5.549 Å, β = 105.1°, as DFT relaxed it. It started from the Crystallography Open Database's entry 1528678, which PET-MAD relaxed first."], "structure_relaxed_by_PET_MAD": {"cell_angstrom": [[6.835, 0.0, 0.0], [-0.386, 7.371, 0.0], [0.0, 0.0, 28.874]], "elements": ["O", "O", "O", "O", "Nb", "Nb", "O", "O", "Nb", "Nb", "O", "O", "O", "O", "O", "O", "O", "O", "Nb", "Nb", "O", "O", "Nb", "Nb", "O", "O", "O", "O", "O", "O", "O", "O", "Nb", "Nb", "O", "O", "Nb", "Nb", "O", "O", "O", "O", "Ir", "Ir", "Ir", "Ir", "Ir", "Ir", "Ir", "Ir", "Ir", "Ir", "Ir", "Ir", "Ir", "Ir", "Ir", "Ir", "Ir", "Ir", "Ir", "Ir", "Ir", "Ir", "Ir", "Ir", "Ir", "Ir", "Ir", "Ir", "Ir", "Ir", "Ir", "Ir"], "positions_angstrom": [[2.577, 1.034, 5.5], [-0.003, 7.089, 5.932], [0.567, 2.934, 6.226], [4.447, 2.813, 6.386], [2.459, 2.632, 6.434], [2.106, 6.618, 6.453], [2.406, 4.895, 5.97], [5.759, 5.018, 7.196], [5.933, 3.211, 7.415], [5.808, 6.946, 7.417], [3.912, 7.046, 7.075], [1.11, 6.429, 7.998], [2.33, 2.026, 8.12], [6.578, 1.318, 8.31], [0.539, 3.811, 9.027], [4.784, 3.158, 9.089], [5.743, 6.174, 9.51], [2.858, 5.498, 9.834], [0.945, 5.501, 9.843], [1.108, 1.869, 9.9], [1.449, 0.139, 10.266], [4.326, 0.739, 10.394], [4.295, 6.375, 10.74], [4.444, 2.75, 10.794], [2.532, 2.734, 10.83], [6.462, 2.125, 11.129], [0.596, 5.075, 11.623], [4.859, 4.422, 11.701], [5.598, 6.898, 12.307], [3.006, 6.248, 12.412], [4.407, 1.871, 12.89], [1.491, 1.243, 13.211], [6.366, 1.247, 13.127], [6.277, 4.992, 13.227], [6.533, 3.256, 13.649], [2.559, 3.772, 13.906], [2.927, 1.978, 14.096], [2.806, 5.725, 14.099], [0.785, 5.822, 14.409], [4.744, 5.302, 14.489], [6.135, 0.738, 14.812], [3.081, 7.499, 14.832], [5.735, 7.99, 16.776], [9.981, 7.078, 16.815], [7.464, 6.013, 16.696], [6.376, 10.712, 16.845], [3.886, 9.815, 16.787], [8.236, 8.997, 16.777], [4.563, 12.515, 16.652], [8.898, 11.583, 16.82], [7.148, 7.597, 18.944], [4.64, 6.723, 18.936], [8.973, 5.799, 18.946], [7.857, 10.407, 19.038], [5.359, 9.455, 19.001], [9.663, 8.566, 19.008], [6.057, 12.275, 18.948], [3.572, 11.333, 18.988], [8.652, 7.33, 21.16], [6.137, 6.408, 21.16], [3.622, 5.487, 21.16], [9.362, 10.094, 21.16], [6.847, 9.172, 21.16], [4.332, 8.251, 21.16], [7.556, 11.937, 21.16], [5.041, 11.015, 21.16], [5.772, 7.944, 23.374], [10.092, 7.022, 23.374], [7.577, 6.101, 23.374], [6.481, 10.708, 23.374], [3.966, 9.787, 23.374], [8.287, 8.865, 23.374], [4.676, 12.551, 23.374], [8.996, 11.63, 23.374]]}, "structure_relaxed_by_DFT": {"cell_angstrom": [[6.835, 0.0, 0.0], [-0.386, 7.371, 0.0], [0.0, 0.0, 28.874]], "elements": ["O", "O", "O", "O", "Nb", "Nb", "O", "O", "Nb", "Nb", "O", "O", "O", "O", "O", "O", "O", "O", "Nb", "Nb", "O", "O", "Nb", "Nb", "O", "O", "O", "O", "O", "O", "O", "O", "Nb", "Nb", "O", "O", "Nb", "Nb", "O", "O", "O", "O", "Ir", "Ir", "Ir", "Ir", "Ir", "Ir", "Ir", "Ir", "Ir", "Ir", "Ir", "Ir", "Ir", "Ir", "Ir", "Ir", "Ir", "Ir", "Ir", "Ir", "Ir", "Ir", "Ir", "Ir", "Ir", "Ir", "Ir", "Ir", "Ir", "Ir", "Ir", "Ir"], "positions_angstrom": [[2.577, 1.034, 5.5], [-0.003, 7.089, 5.932], [0.567, 2.934, 6.226], [4.447, 2.813, 6.386], [2.459, 2.632, 6.434], [2.106, 6.618, 6.453], [2.406, 4.895, 5.97], [5.759, 5.018, 7.196], [5.933, 3.211, 7.415], [5.808, 6.946, 7.417], [3.912, 7.046, 7.075], [1.11, 6.429, 7.998], [2.33, 2.026, 8.12], [6.578, 1.318, 8.31], [0.539, 3.811, 9.027], [4.784, 3.158, 9.089], [5.743, 6.174, 9.51], [2.858, 5.498, 9.834], [0.945, 5.501, 9.843], [1.108, 1.869, 9.9], [1.449, 0.139, 10.266], [4.326, 0.739, 10.394], [4.296, 6.383, 10.757], [4.438, 2.75, 10.813], [2.526, 2.739, 10.816], [6.474, 2.135, 11.109], [0.585, 5.081, 11.6], [4.854, 4.426, 11.67], [5.62, 6.905, 12.268], [3.004, 6.278, 12.358], [4.432, 1.897, 12.842], [1.498, 1.285, 13.323], [6.445, 1.256, 13.118], [6.234, 5.01, 13.233], [6.513, 3.269, 13.638], [2.522, 3.789, 13.726], [3.042, 2.068, 14.154], [2.747, 5.714, 14.036], [0.742, 5.866, 14.345], [4.707, 5.32, 14.424], [6.076, 0.704, 14.761], [3.037, 7.475, 14.726], [5.594, 8.02, 16.711], [9.869, 7.171, 16.722], [7.366, 6.076, 16.633], [6.243, 10.775, 16.751], [3.742, 9.837, 16.615], [8.071, 9.027, 16.739], [4.432, 12.602, 16.625], [8.761, 11.605, 16.738], [7.042, 7.668, 18.86], [4.524, 6.798, 18.848], [8.864, 5.856, 18.855], [7.744, 10.482, 18.948], [5.234, 9.518, 18.903], [9.543, 8.626, 18.924], [5.949, 12.345, 18.874], [3.461, 11.408, 18.904], [8.544, 7.41, 21.075], [6.029, 6.489, 21.075], [3.514, 5.568, 21.075], [9.254, 10.175, 21.075], [6.739, 9.253, 21.075], [4.224, 8.332, 21.075], [7.449, 12.017, 21.075], [4.934, 11.096, 21.075], [5.664, 8.025, 23.289], [9.984, 7.103, 23.289], [7.469, 6.182, 23.289], [6.374, 10.789, 23.289], [3.859, 9.867, 23.289], [8.179, 8.946, 23.289], [4.568, 12.632, 23.289], [8.889, 11.71, 23.289]]}, "run_times": ["search of a film's placings with PET-MAD (74 atoms): 64 s on 16 vCPUs (AMD EPYC).", "r²SCAN+rVV10 relaxation of a slab, 5 runs (32 to 74 atoms): 30 to 368 s each on 16 vCPUs (AMD EPYC).", "r²SCAN+rVV10 levels of a slab (74 atoms): 52 s on 16 vCPUs (AMD EPYC)."]}